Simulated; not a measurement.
{"formula": "InTaO4", "space_group": "I4_1md", "property": "refractive index and optical absorption", "method": {"name": "r²SCAN by independent particles, moved to HSE06's gap, without excitons, local fields, phonons or spin–orbit coupling", "program": "dft", "known_error": "In our tests on 54 crystals with direct gaps over 1.2 eV, it missed the refractive index measured below the gap by 3% on average, while Abbe numbers were about a quarter too high, and absorption near the edge was often only half the measured."}, "notes": ["The onsets share the error of HSE06's gap. In our tests on 35 oxides of early transition metals to which it gave over 4 eV, HSE06's gap was always wider than the measured one, mostly an edge of absorption, by 1.0 eV on average.", "The remaining notes are on the crystal's structure and ground state.", "In a wide-gap oxide of Ti, V, Nb, Ta, Mo or W, the gap in r²SCAN is typically 0 to 15% below the measured edge of absorption, by our tests."], "caution": "The crystal's structure or ground state is in some doubt; see the notes after the results.", "structure": {"cell": {"a": 6.779, "c": 6.429}, "sites": [["In", "4a", 0, 0, 0], ["Ta", "4a", 0, 0, 0.4913], ["O", "8b", 0, 0.1941, 0.2743], ["O", "8b", 0, 0.1989, 0.7317]], "relaxed_in": "r²SCAN", "starting_structure": "a calculated one from the Alexandria database"}, "values": {"refractive_index_at_long_wavelengths": 2.08, "electronic_permittivity": 4.32, "refractive_index_at_589_nm": 2.13, "refractive_index_at_589_nm_by_polarisation": {"across c": 2.09, "along c": 2.2}, "birefringence_at_long_wavelengths": 0.102, "birefringence_at_589_nm": 0.107, "abbe_number": 31, "onset_of_direct_absorption_at_1_per_μm_eV": 5.13, "onset_above_band_gap_eV": 0.74, "onset_of_direct_absorption_at_10_per_μm_eV": 5.58, "direct_absorption_at_589_nm_per_μm": 0, "efficiency_of_an_ideal_solar_cell_0.5_μm_thick_by_direct_absorption_percent": 0.0}, "ground_state": {"method": "r²SCAN", "program": "dft", "energy_above_hull_meV_per_atom": 64, "magnetic_order": "none"}, "notes_on_the_results": {"notes": ["Every transition is moved up by 1.08 eV, which makes the least direct gap 4.39 eV, as in HSE06. That is also its band gap.", "The transition across r²SCAN's least direct gap, at Γ, is forbidden or nearly so: its Kane energy 2|p|²/m is under 0.01 eV. The first transition at that point whose mean Kane energy is 1 eV or more lies 1.28 eV higher.", "Direct absorption that is under 1 per μm, but can still matter in a thick piece, begins at the least direct gap of 4.39 eV.", "Some polarisation reaches 1 per μm at 5.06 eV, and at 5.18 eV all of them do, a spread of 0.12 eV. By axis, it is first reached at 5.06 eV across c and 5.18 eV along c.", "Up to 11 eV, the mean ε₂, smoothed by 0.1 eV, has a peak of 7.7 at 6.4 eV.", "The remaining notes are on the crystal's structure and ground state.", "The crystal lies 64 meV per atom above another structure of this formula, a measured one (COD 4329321) in space group P2/c."]}, "run_times": {"this_property": ["HSE06 single point (12 atoms, 32 k-points): 10 s on 16 vCPUs (AMD EPYC).", "r²SCAN single point with independent-particle optics (12 atoms, 5×5×5 k-mesh, 94 bands, k·p interpolation between the k-points): 43 s on 4 vCPUs (AMD EPYC).", "r²SCAN single point with independent-particle optics (12 atoms, 5×5×5 k-mesh, 1 k-point for the optics, 29 empty bands): 11 s on 4 vCPUs (AMD EPYC).", "Together these used 6.3 vCPU-minutes."]}}